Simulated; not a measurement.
{"formula": "NaRhO2", "space_group": "R-3m", "property": "point defect", "of": {"defect": "interstitial Rh"}, "method": {"name": "r²SCAN supercell at one k-point, searched from several starting structures in PBEsol, corrected for its size, and set against HSE06's band edges", "program": "VASP 6.6.1, with our DFT code for the band edges and the permittivity, and pydefect 0.10.1 for the correction"}, "notes": ["Charges from +3 to −1 were calculated, in a supercell of 80 atoms whose images lie 10.3 Å apart. There, at one mean-value k-point, away from Γ, VASP relaxed 17 defect structures with PBEsol, and then, with r²SCAN, the best at each charge that the defect held. A relaxation stops, often at its first step in the second functional, once it is predicted to gain under 4 meV more in the first or 8 meV in the second, and that gain is counted. One that runs out of steps may have up to 50 meV left. The size correction (after Kumagai and Oba) uses a static permittivity of 6.0 to 11.0 by axis.", "O₂ is taken as no richer than at 1000 K and 1 bar, and all else is at 0 K.", "The remaining notes are on the crystal's structure and ground state.", "In our tests on compounds of Rh, Ir, Pd, Pt or Au with oxygen or a halogen, the gap in r²SCAN was typically 30 to 50% narrower than HSE06's, which may itself be too wide."], "caution": "Some of these results are doubtful; see the notes after them.", "values": {"host_band_gap_eV": 3.22, "stable_charges": [2, 1, 0, -1], "transition_levels": [{"charges": "+2/+1", "above_valence_band_eV": 0.7, "below_conduction_band_eV": 2.51}, {"charges": "+1/0", "above_valence_band_eV": 1.85, "below_conduction_band_eV": 1.37}, {"charges": "0/-1", "above_valence_band_eV": 2.43, "below_conduction_band_eV": 0.79}], "formation_energy_with_fermi_level_at_valence_band_top_eV": {"+2": 4.22, "+1": 4.92, "0": 6.77, "-1": 9.2}, "formation_energy_with_fermi_level_in_mid_gap_eV": 6.53, "growth_for_these_energies": {"favours_the_defect": "most", "chemical_potentials_from_elements_at_0_K_eV": {"Rh": 0.0}, "in_equilibrium_with": ["elemental Rh"]}, "opposite_growth": {"chemical_potentials_from_elements_at_0_K_eV": {"Rh": -1.25}, "in_equilibrium_with": ["O₂ gas at 1000 K and 1 bar", "solid Na₂RhO₃ (structure by analogy)"], "adds_to_formation_energy_eV": 1.25}, "unpaired_electrons": {"+2": 1, "+1": 0, "0": 1, "-1": 0}, "capture_of_a_carrier": {"charge_before": 0, "captures": "hole", "zero_phonon_line_eV": 1.85, "relaxation_energy_eV": 0.24, "mean_phonon_energy_meV": 38, "huang_rhys_factor": null, "classical_barrier_to_nonradiative_capture_eV": null, "emission_peak_if_radiative_eV": 1.61, "emission_width_at_300_K_eV": 0.28}}, "structure": {"cell": {"a": 3.116, "c": 15.318}, "sites": [["Na", "3a", 0, 0, 0], ["Rh", "3b", 0, 0, 0.5], ["O", "6c", 0, 0, 0.2337]], "relaxed_in": "r²SCAN", "starting_structure": "a measured one from the Crystallography Open Database"}, "ground_state": {"method": "r²SCAN", "program": "our DFT code", "energy_above_hull_meV_per_atom": 0, "magnetic_order": "none"}, "notes_on_the_results": {"notes": ["Aligned by the mean electrostatic potential, HSE06's valence-band top lies 1.01 eV below r²SCAN's, and its conduction-band bottom 0.52 eV above r²SCAN's, whose gap is 1.69 eV with the supercell's settings. Unless it is said below, a deep level stays put while those edges move, so its depth changes by that edge's shift.", "At a charge of +2, with one unpaired electron and 59% of the atoms' spin on one Rh, it has 2 O at 1.94 Å and 2 Na at 2.35 Å, and 2 Na atoms have moved 0.8 Å away from it. At a charge of +1, it has 2 O at 1.94 Å and 2 Na at 2.35 Å, and 2 Na atoms have moved 0.8 Å away from it. At a charge of 0, with one unpaired electron and 68% of the atoms' spin on one Rh, it has 2 O at 1.96 Å and 2 Na at 2.35 Å, and 2 Na atoms have moved 0.8 Å away from it. At a charge of −1, it has 1 O at 1.78 Å, and one O atom has moved 1.8 Å away from it.", "At a charge of 0 the defect can capture a hole from the valence-band top, which frees 1.85 eV. The atoms then move, by 1.4 amu^½ Å in mass-weighted distance, and give 0.24 eV to phonons, so the emission peaks at 1.61 eV. Of that relaxation, 0.13 eV is the correction for the cell's size, mostly for the ions' polarisation beyond it. The motion and its forces are only those within the cell. By the forces that set off that motion, the phonons' mean energy is 38 meV. That makes the band 0.23 eV wide at half its height in the cold, and 0.28 eV at 300 K. The classical barrier to capture and the Huang–Rhys factor are too sensitive to the small forces that were left on the initial structure to be given. Any error in HSE06's gap passes into these energies. Stiff modes rule the phonons' mean energy, so a Huang–Rhys factor made from it would be a lower bound. This isn't the light of a transition within Rh's own d or f shells, which wasn't calculated. In our tests in GaN, this method's emission peaks were 0.15 to 0.9 eV too low.", "Where Rh has a partly filled d or f shell, its levels are less sure, since r²SCAN misplaces such a shell. At a charge of −1, besides the usual starting structures, one of the structures began with this Rh in the void that it takes at a charge of +1. No such starting structure gave a lower state that holds its charge.", "With the Fermi level at the valence-band top, the formation energy is 6.16 eV at a charge of +3. By these runs that charge is never stable, and in a larger cell the defect may not keep it.", "The level (+2/+1) lies inside r²SCAN's own valence band, and would leave the gap if it moved with that edge to HSE06's. Each charge's spin was chosen at a k-point that splits degenerate levels, and in PBEsol unless another came close there, so a higher one may be the true one. Only its likeliest places were calculated, so a lower one may have been missed. Only the nearest neighbours are listed, so longer bonds may be left out. In such a compound of Rh, HSE06's gap may be too wide as well as too narrow, and the levels' depths err with it. The edges' error also passes into the formation energies of charged states, and of those with a shallow or localised carrier."], "on_the_method": {"known_error": "This sort of defect wasn't checked systematically, but donors' levels deeper than 0.1 eV were 0.4 eV from measured ones on average, and anion vacancies' 0.6 eV; formation energies were 0.5 eV off for Schottky and Frenkel pairs, nearly all in halides, and a like calculation of neutral oxygen vacancies was 0.8 eV off."}}, "run_times": {"this_property": ["Our DFT code, r²SCAN single point (4 atoms, 256 k-points): 4 s on 4 vCPUs (Intel Xeon).", "Our DFT code, HSE06 single point with band energies (4 atoms, 256 k-points, bands at 3 k-points): 19 s on 16 vCPUs (Intel Xeon).", "Our DFT code, r²SCAN single point with band energies (4 atoms, 500 k-points, bands at 4 k-points): 5 s on 4 vCPUs (Intel Xeon).", "Our DFT code, r²SCAN DFPT Γ-point phonons, permittivity and Born charges with their ground state (4 atoms, 432 k-points, further k-points of its own for the field's response): 22 s on 4 vCPUs (AMD EPYC).", "pydefect, finite-size charge corrections, 21 runs: 2 to 3 s each on 4 vCPUs (AMD EPYC), summing to 56 s.", "Its runs, timed or not, include those on the perfect crystal, and any on an element, but not those behind its hull of competing phases."]}}